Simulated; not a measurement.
{"formula": "AmScSb", "space_group": "P4/nmm", "property": "optical response and colour of a metal", "method": {"name": "r²SCAN+rVV10", "program": "dft", "known_error": "In our tests on 21 metals, its reflectance near 633 nm missed the measured one by 4 percentage points in the median, but by 19 to 28 in copper, TiN and AuAl₂, and in an earlier test by 38 in VN."}, "notes": ["The spectrum is that of independent particles, without local fields or spin–orbit coupling. The free electrons' damping isn't calculated, but taken as 0.1 eV. The transitions between bands are smeared by 0.1 eV, and their lifetimes, which would smooth peaks and dips, are left out.", "A reflectance is a flat surface's at normal incidence, and the colour is that of its mirror reflection in daylight. They and ε are means over polarisations. The film is free-standing and has that mean ε, and the sunlight is AM1.5G. The sphere is far smaller than the wavelength, and a value for a range is a mean over photon energy. The dip is the lowest clear local minimum from 390 to 750 nm, and its place is only rough.", "These are the figures of the magnetic order that is given, and can change much with that order. The plasma energy and colour can be far off if the moments are false. Correlation, which makes the electrons of a narrow f band heavier, is left out, so the real plasma energies are probably lower. r²SCAN+rVV10 misplaces the f levels of Am, so the transitions from or to them are unreliable.", "The lowest plasmon is taken as the first energy at which ε₁ rises through zero with an ε₂ under 2, or under 5 if that zero is sharp. The strongest peak of energy loss can lie far higher. Over 8 eV ε₁ often grazes zero, so the plasmon can be many eV wide, and another zero could have counted. Its energy hasn't been tested against measurement.", "The remaining notes are on the crystal's structure and ground state.", "Nearly all the compounds of Am from which the hull is built are copies of like elements' compounds, so a missing competing phase is likelier than usual.", "A partly filled 5f shell has several states in r²SCAN, and a calculation can end in one that is up to 0.1 eV per atom above the lowest, with another gap and another ranking of the magnetic orders. In our tests, r²SCAN's volumes for metals with moments on americium ran from 4 to 15% too large. In our tests against measurement, r²SCAN bound trivalent americium too weakly, by about 0.8 eV for each Am atom, and tetravalent by 0.4. So it can make americium divalent where it really isn't.", "The ground state's moments on americium are the spins alone, without the orbital moments that spin–orbit coupling brings. In trivalent americium, the usual kind, the orbital moment cancels the spin, so americium may really have no moment.", "DFT can miss strong correlation in the 5f bands of americium, so the real states at the Fermi level may be quite different.", "r²SCAN+rVV10 can give a metal moments that are too large, or that the real one lacks, and can choose the wrong order."], "caution": "The crystal's structure or ground state is in some doubt; see the notes after the results.", "values": {"unscreened_plasma_energy_of_free_electrons_eV": 2.06, "least_unscreened_plasma_energy_over_polarisations_eV": 1.72, "polarisation_of_plasmon_and_onset": "across c", "lowest_plasmon_eV": 13.87, "interband_onset_eV": null, "reflectance_percent": {"450 nm": 35, "550 nm": 30, "633 nm": 34, "650 nm": 35}, "permittivity_at_633_nm": {"ε1": 6.2, "ε2": 8.7}, "dip_in_reflectance": {"wavelength_nm": 550, "reflectance_percent": 30}, "interband_ε2": {"0.5 eV": 23, "0.75 eV": 17, "1 eV": 12, "1.25 eV": 11, "1.5 eV": 8.6, "2 eV": 8.4, "3 eV": 10, "5 eV": 7.9}, "colour_CIELAB": {"L*": 63, "a*": 4, "b*": -4, "C*": 6}, "sunlight_absorbed_by_an_opaque_piece_percent": 63, "daylight_through_a_10_nm_film_percent": 47, "width_of_hyperbolic_range_eV": 0.0, "absorption_of_a_small_sphere_in_water_um2_per_um3": {"400 to 700 nm": 11, "700 to 1350 nm": 7.4}, "mean_interband_ε2_from_800_to_2500_nm": 14}, "structure": {"origin_choice": 2, "cell": {"a": 4.487, "c": 8.161}, "sites": [["Am", "2c", 0.25, 0.25, 0.356], ["Sc", "2a", 0.75, 0.25, 0], ["Sb", "2c", 0.25, 0.25, 0.7555]], "relaxed_in": "r²SCAN+rVV10", "starting_structure": "a guess, made by putting other elements into another crystal's structure, with its cell estimated from like compounds, by learned potentials and a fit to DFT's volumes"}, "ground_state": {"method": "r²SCAN+rVV10", "program": "dft", "energy_above_hull_meV_per_atom": 12, "magnetic_order": "ferromagnetic"}, "notes_on_the_results": {"notes": ["The free electrons' plasma energy is 2.06 eV (2.2 across c and 1.7 along c). The plasmon is given for light polarised across c, where the crystal conducts best. That polarisation's ε₁ first rises through zero at 0.65 eV, but with an ε₂ of 17 that is too damped to count as a plasmon. The lowest zero that is sharp, or has little loss, is the plasmon at 13.87 eV.", "Up to 8 eV, the mean ε₂ of the transitions between bands has a local peak of 12 at 3.4 eV. For light polarised across c, the ε₂ of the transitions between bands is already over 1 at 0.3 eV, the lowest energy that is looked at, so no onset is given. A clear window, in which it stays under 1 just above the plasmon, is looked for only where the plasmon lies under 5 eV.", "At 633 nm, depending on the polarisation, it reflects 32% across c and 38% along c, a contrast of 6 points.", "The absorption of a small sphere of it in water has no strong, clear peak between 0.5 and 5 eV, but rises to 52 μm² per μm³ by 5 eV. The sphere's plasmon needs ε₁ near −3.5 and a small ε₂.", "From 0.3 eV, the lowest energy that is looked at, to 0.64 eV, ε₁ is negative for one polarisation and positive for another, and that is the widest of several such stretches. But to count as hyperbolic it has to be larger in size than ε₂ in both, and no such range is 0.05 eV wide. Within that stretch it comes nearest at 0.35 eV, where ε is −11 + 31i across c and 8.3 + 26i along c.", "The remaining notes are on the crystal's structure and ground state.", "The crystal lies 12 meV per atom above another structure of this formula, one built by analogy with a form of NdScSb, in space group I4/mmm.", "Spin–orbit coupling takes the ground state's density of states at the Fermi level from 0.51 to 0.79 per eV per atom. So large a change may come from a sharp peak, and is then unreliable."]}, "run_times": {"this_property": ["r²SCAN+rVV10 single point with independent-particle optics (6 atoms, 512 k-points, 80 empty bands, k·p interpolation between the k-points, spin-polarised): 31 min on 4 vCPUs (Intel Xeon)."]}}